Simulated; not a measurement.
{"formula": "Gd2Cu(SO4)2(TeO3)2", "space_group": "P-1", "property": "electronic permittivity and Born charges", "method": {"name": "HSE06 perturbation theory, with the ions held, on the structure from r²SCAN, in its magnetic order", "program": "dft", "known_error": "In our tests of HSE06 on 15 magnetic insulators, beside four in which it gave no value or didn't finish, the electronic permittivity was typically 6% from the measured one, and no crystal's mean error was much over 10%, except in two compounds of Eu, whose values were 20 and 51% too high."}, "notes": ["The indices and the reflectance, at normal incidence, hold well below the gap and above the vibrations, and the polarisability is by Clausius and Mossotti's relation. A single permittivity is a mean over directions, and the single index and the reflectance follow from the mean electronic permittivity. The principal indices are listed lowest first, and the birefringence is their spread.", "Tensors have x along a and y in the plane of a and b, and a Born tensor is that of the atom at its site's listed position, with a row for each direction of the field. An element's sites are numbered in the structure's order.", "The structure's stability wasn't tested in HSE06.", "The values leave out spin–orbit coupling.", "The remaining notes are on the crystal's structure and ground state.", "r²SCAN can choose the wrong magnetic order, or give one to a crystal that really has none."], "caution": "The crystal's structure or ground state is in some doubt; see the notes after the results.", "values": {"electronic_permittivity": 3.32, "refractive_index": 1.82, "principal_refractive_indices": [1.754, 1.844, 1.869], "birefringence": 0.115, "reflectance_below_the_gap": 0.085, "electronic_polarisability_Å3_per_formula_unit": 29.8, "electronic_permittivity_tensor": [[3.49, 0.02, 0.01], [0.02, 3.2, -0.15], [0.01, -0.15, 3.28]], "born_charges_e": [{"site": "Gd", "mean": 4.18, "tensor": [[4.29, -0.14, 0.1], [0.16, 3.94, 0.24], [-0.03, 0.01, 4.3]]}, {"site": "Cu", "mean": 2.1, "tensor": [[2.53, 0.05, -0.21], [-0.2, 1.77, -0.49], [-0.05, 0.02, 1.99]]}, {"site": "Te", "mean": 3.72, "tensor": [[4.31, 0.11, -0.1], [0.14, 3.44, -0.73], [0.09, -0.86, 3.39]]}, {"site": "S", "mean": 3.82, "tensor": [[3.65, -0.03, 0.45], [-0.27, 3.95, 0.55], [-0.1, 0.48, 3.87]]}, {"site": "O1", "mean": -1.69, "tensor": [[-1.31, 0.01, -0.19], [0.1, -1.6, -0.9], [-0.01, -0.86, -2.15]]}, {"site": "O2", "mean": -1.7, "tensor": [[-1.63, -0.21, -0.51], [-0.28, -2.2, -0.09], [-0.42, -0.04, -1.28]]}, {"site": "O3", "mean": -1.77, "tensor": [[-1.46, 0.21, -0.71], [0.27, -2.14, 0.44], [-0.6, 0.39, -1.71]]}, {"site": "O4", "mean": -1.9, "tensor": [[-2.15, 0.68, 0.28], [0.46, -1.76, 0.27], [-0.12, 0.72, -1.79]]}, {"site": "O5", "mean": -2.01, "tensor": [[-1.68, 0.07, 0.94], [-0.38, -1.99, 0.88], [0.98, 0.48, -2.38]]}, {"site": "O6", "mean": -1.99, "tensor": [[-2.79, -1.1, -0.76], [-0.58, -1.32, -0.09], [-0.36, -0.08, -1.85]]}, {"site": "O7", "mean": -1.71, "tensor": [[-2.51, 0.37, 0.6], [0.48, -1.22, -0.32], [0.6, -0.26, -1.4]]}]}, "structure": {"cell": {"a": 5.19, "b": 7.913, "c": 8.203, "alpha": 62.19, "beta": 74.17, "gamma": 85.37}, "sites": [["Gd", "2i", 0.0676, 0.25, 0.5203], ["Cu", "1a", 0, 0, 0], ["Te", "2i", 0.4923, 0.7298, 0.1504], ["S", "2i", 0.256, 0.7452, 0.753], ["O", "2i", 0.1387, 0.7444, 0.9365], ["O", "2i", 0.1493, 0.5835, 0.7422], ["O", "2i", 0.1791, 0.9191, 0.595], ["O", "2i", 0.2539, 0.9281, 0.1534], ["O", "2i", 0.2584, 0.5613, 0.3861], ["O", "2i", 0.2703, 0.1858, 0.7606], ["O", "2i", 0.4499, 0.2605, 0.2822]], "relaxed_in": "r²SCAN", "starting_structure": "a measured one from the Crystallography Open Database"}, "ground_state": {"method": "r²SCAN", "program": "dft", "energy_above_hull_meV_per_atom": 0, "magnetic_order": "antiferromagnetic"}, "notes_on_the_results": {"notes": ["The remaining notes are on the crystal's structure and ground state.", "Without a U, the gap in r²SCAN of a compound with moments on an open d shell can be several times too narrow."]}, "run_times": {"this_property": ["HSE06 single point (42 atoms, 12 k-points, spin-polarised): 66 s on 16 vCPUs (AMD EPYC).", "HSE06 DFPT permittivity and Born charges with their ground state (42 atoms, 12 k-points, further k-points of its own for the field's response, spin-polarised): 13 min on 32 vCPUs (AMD EPYC).", "Together these used 7.0 vCPU-hours."]}}